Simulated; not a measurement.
{"formula": "Yb6NpO12", "space_group": "R-3", "property": "relaxed structure and formation energy", "method": {"name": "r²SCAN", "program": "dft", "known_error": "On compounds of Pa to Cm in our tests, with or without rVV10, it missed over 50 measured formation enthalpies by 0.07 to 0.08 eV per atom and 147 volumes by 2.2% on average."}, "notes": ["A learned potential took the relaxation's first steps, and DFT finished it. No distortion of lower symmetry was looked for, except any that an order of spins or orbitals brings, so the crystal may be unstable against one.", "The values with spin–orbit coupling rest on a further run, with no atom moved and the spins started along c. All the others leave it out. With Pa to Cm we haven't tested the coupling's effect on the formation energy against measurement, and it can differ much between functionals and between programs.", "The hull is built from a list of measured and predicted phases of these elements, in the same method. Most of those were relaxed by a learned potential and then loosely by DFT, which in a few left the potential's cell as it was.", "In our tests the cohesive energies of Th to Cm missed by up to 1 eV per atom.", "A label such as O1 counts that element's sites, in the structure's order.", "The formation energy is relative to fcc Yb, α-Np and O₂ molecules.", "Our list of phases has no other structure of this formula, so none was compared.", "r²SCAN binds trivalent Yb too weakly, by about 0.6 eV for each Yb atom beyond its usual error, and divalent YbCl₂ by 0.4, in our tests against measurement. It also puts Yb's filled 4f levels too high, which narrows the gap of a compound of divalent Yb or closes it.", "A partly filled 5f shell has several states in r²SCAN, and a calculation can end in one that is up to 0.1 eV per atom above the lowest, with another gap and another ranking of the magnetic orders.", "The moments on neptunium are the spins alone, without the orbital moment, which opposes the spin and is usually as large or larger. The real moments on neptunium, and their order, may be quite different, or they may vanish.", "Neptunium has no stable isotope, so this crystal is radioactive.", "With spin–orbit coupling a gap in r²SCAN is usually too narrow, so it needn't be nearer the real one than the gap without.", "r²SCAN can choose the wrong magnetic order, or give one to a crystal that really has none."], "caution": "Some of these results are doubtful; see the notes after them.", "structure": {"cell": {"a": 9.759, "c": 9.226}, "sites": [["Yb", "18f", 0.0387, 0.2518, 0.6429], ["Np", "3a", 0, 0, 0], ["O", "18f", 0.03, 0.2205, 0.3978], ["O", "18f", 0.0372, 0.1976, 0.886]], "relaxed_in": "r²SCAN", "before_relaxation": {"source": "a guess, made by putting other elements into another crystal's structure, and relaxing or resizing it with learned potentials", "space_group": "R-3", "cell": {"a": 9.758, "c": 9.205}, "sites": [["Yb", "18f", 0.0386, 0.2516, 0.6432], ["Np", "3a", 0, 0, 0], ["O", "18f", 0.0297, 0.2203, 0.3974], ["O", "18f", 0.0365, 0.1976, 0.8859]]}}, "values": {"formation_energy_eV_per_atom": -3.452, "energy_above_hull_meV_per_atom": 0, "cohesive_energy_eV_per_atom": 6.12, "band_gap_eV": 0.65, "gap_is_direct": false, "least_direct_gap_eV": 0.7, "density_g_per_cm3": 9.61, "volume_Å3_per_atom": 13.35, "magnetic_order": "ferromagnetic", "kind_of_order_is_decided_in_this_method": false, "net_moment_μB_per_formula_unit": 7.0, "formation_energy_with_spin_orbit_eV_per_atom": -3.505, "band_gap_with_spin_orbit_eV": 0.53, "dimensions_of_bonding": 3, "is_polar": false, "nearest_neighbours_Å": {"Np–O": 2.06, "Yb–O": 2.17}, "neighbours": {"Yb": "7 O (6 at 2.17 to 2.33 and 1 at 2.66 Å)", "Np": "6 O at 2.06 Å [NpO₆ octahedron, angles 84 to 96°]", "O1": "4 Yb at 2.17 to 2.28 Å", "O2": "1 Np at 2.06 Å and 3 Yb (1 at 2.30, 1 at 2.33 and 1 at 2.66 Å)"}, "shortest_distances_of_other_pairs_Å": {"Yb–Yb": 3.49, "Yb–Np": 3.62}, "lowest_mixture_of_other_formulas": [{"formula": "Yb2O3", "space_group": "Ia-3", "share_of_atoms": 0.526, "formation_energy_eV_per_atom": -3.469, "structure_is_from": "the Materials Project"}, {"formula": "Yb2NpO6", "space_group": "P4_2/mnm", "share_of_atoms": 0.474, "formation_energy_eV_per_atom": -3.315, "structure_is_by_analogy": true}], "energy_above_that_mixture_meV_per_atom": -56}, "notes_on_the_results": {"notes": ["Through its 7 O, Yb shares edges with 8 Yb and 1 Np, and corners with 2 Yb and 1 Np. Through its 6 O, Np shares edges with 6 Yb, and corners with 6 Yb.", "The relaxed crystal is itself among the listed phases, one built by analogy with a form of Ho₆NpO₁₂.", "The magnetic order is undecided, since the lowest states are too close to rank with confidence.", "The band gap is indirect, from a point near k = (0.15, 0.32, 0.07) to the zone-boundary point k = (0, 1, 0.5). Both edges of the gap belong to the minority spin. The least direct gap within one spin lies at Γ. r²SCAN puts the filled 5f levels of neptunium too high and the empty ones too low, so the real gap may be much wider than r²SCAN's, as it was by 1.5 to 2 eV in our tests of three dioxides. Here k is in the reciprocal axes of the conventional cell.", "Spin–orbit coupling changes the gap by at most a third, and on average narrows the direct gaps by under a third of the least one, so the bands are taken not to be inverted by it."]}, "run_times": {"relaxation_and_ground_state": ["The learned potential PET-OMat, first guess at the structure, which DFT may not use (19 atoms): 11 s on 4 vCPUs (AMD EPYC).", "r²SCAN single point, 2 runs (19 atoms): 45 s (100 k-points, light settings) and 2.9 min (54 k-points, spin-polarised) on 4 vCPUs (Intel Xeon).", "r²SCAN single point, 37 runs (spin-polarised): from 29 s to 32 min (both of those: 19 atoms, 100 k-points, light settings) on 16 vCPUs (Intel Xeon), summing to 4.9 h.", "r²SCAN relaxation (19 atoms, 100 k-points, spin-polarised, 8 steps): 4.5 min on 16 vCPUs (Intel Xeon).", "r²SCAN single point with band energies, 3 runs (19 atoms, spin-polarised): from 34 s (54 k-points, bands at 16 k-points) to 1.8 min (160 k-points, bands at 109 k-points) on 16 vCPUs (Intel Xeon), summing to 4.1 min.", "r²SCAN+SOC single point with band energies, 2 runs (19 atoms, 54 k-points): 6.5 min (bands at 16 k-points) and 21 min (with a search for the band edges over many further k-points) on 16 vCPUs (Intel Xeon).", "Together these used 89 vCPU-hours."]}}